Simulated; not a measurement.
{"property": "how strain changes a point defect's energies", "host": "fluorite-type CoSi2", "formula": "CoSi2", "defect": "Be on a site of Co", "symbol": "Be_Co", "method": "Plane-wave PAW DFT, in a supercell of 96 sites with 6×6×6 k-points, Methfessel–Paxton smearing of 0.2 eV and the defect's own symmetry, at 0 K and without vibrations, dispersion or spin–orbit coupling. It started on that site and was rattled and relaxed, and no other site was searched. PBEsol relaxed the atoms to 0.005 eV/Å without strain, and to 0.01 at each strain of the series. r²SCAN and RPBE each moved the atoms again, without strain. Each method has its own lattice and elastic constants, and its cutoff's middle is 390 eV in PBEsol, 570 eV in r²SCAN and 390 eV in RPBE. Each relaxed cell was searched for lower electronic states of that symmetry. A strained one starts from the unstrained structure and magnetic order, so another form may come lower under strain. Dipoles come from the stress less the perfect supercell's, averaged over the defect's own symmetry.", "known_error": "On about 4×4×4 k-points the main method (PBEsol, or RPBE in Fe, Co and Ni) missed 63 measured volumes of solutes and vacancies in elemental metals by just over 25% of their mean size on average, with every clear sign right, which narrowly fails a mark that was set beforehand. It was worst in iron and for both vacancies that were checked, whose contractions came out about twice the measured ones. No compound was checked. The series' departures from straight lines depend on the k-mesh, and are unsure.", "definitions": "Strain and stress are positive in tension. The conventional cell's a lies along x and its b in the plane of x and y, and tensors are listed as xx, yy, zz, yz, xz and xy. The elastic dipole is minus the formation energy's slope in the strain, with the atoms' chemical potentials fixed. The relaxation volume is that energy's slope in the pressure, where 1 Å³ is 6.24 meV/GPa. It's the crystal's change of volume at a fixed number of sites. An atom's listed neighbours are only its nearest, and may leave out bonds that are over about a tenth longer. Under biaxial strain the crystal is a film on the named plane with a free face, and under uniaxial stress a bar along the named direction with free sides, both by linear elasticity.", "notes": [], "host_crystal": {"space_group": "Fm-3m", "a_b_c_Å": {"PBEsol": [5.312, 5.312, 5.312], "r²SCAN": [5.315, 5.315, 5.315], "RPBE": [5.391, 5.391, 5.391]}, "volume_per_atom_Å3": {"PBEsol": 12.49, "r²SCAN": 12.51, "RPBE": 13.05}, "bulk_modulus_GPa": {"PBEsol": 194, "r²SCAN": 197, "RPBE": 171}, "elastic_constants_in_PBEsol_GPa": {"C11": 263, "C12": 160, "C44": 96}}, "structure_in_PBEsol": {"point_group_within_0.04_Å": "m-3m", "in_words": "One Be has 8 Si at 2.32 Å, and lies on a site of Co, which in the perfect crystal has 8 neighbours at a mean 2.30 Å.", "nearest_atoms_Å": ["Be 0.00 0.00 0.00", "Si 1.34 1.34 1.34", "Si -1.34 -1.34 -1.34", "Si 1.34 1.34 -1.34", "Si 1.34 -1.34 1.34", "Si -1.34 1.34 -1.34", "Si 1.34 -1.34 -1.34", "Si -1.34 -1.34 1.34", "Si -1.34 1.34 1.34"]}, "Bader_charges_and_volumes_in_PBEsol": "Be +1.25 e and 3.0 Å³; the perfect host's Co -1.17 e and 13.5 Å³; the perfect host's Si +0.58 e and 12.0 Å³", "elastic_dipole_eV": {"PBEsol": [-0.5, -0.5, -0.5, 0.0, 0.0, 0.0], "r²SCAN": [-0.6, -0.6, -0.6, 0.0, 0.0, 0.0], "RPBE": [-0.7, -0.7, -0.7, 0.0, 0.0, 0.0]}, "relaxation_volume_Å3": {"PBEsol": -0.4, "r²SCAN": -0.4, "RPBE": -0.7}, "slopes_of_the_formation_energy": {"meV_per_%_of_biaxial_strain": {"(0 0 1)": {"PBEsol": 4, "r²SCAN": 4, "RPBE": 5}}, "meV_per_%_of_strain_under_uniaxial_stress": {"[1 0 0]": {"PBEsol": 1, "r²SCAN": 1, "RPBE": 2}}}, "agreement_of_the_methods": "Each of the defect's volumes and slopes has 3 methods. All are close to zero in every method.", "series_in_PBEsol": {"hydrostatic_pressure": {"volume_change_%": [-1.5, 0.0, 1.5], "pressure_GPa": [3.02, 0.0, -2.81], "defect": {"change_in_formation_energy_meV": [-10, 0, 5], "mean_distance_from_Be_to_its_8_nearest_Si_Å": [2.302, 2.316, 2.332]}}, "biaxial_strain_on_(0 0 1)": {"strain_%": [-2.0, -1.0, 0.0, 1.0, 2.0], "stress_GPa": [-4.57, -2.27, 0.0, 2.28, 4.63], "volume_change_per_unit_strain": 0.78, "defect": {"change_in_formation_energy_meV": [14, 1, 0, 7, 17], "mean_distance_from_Be_to_its_8_nearest_Si_Å": [2.301, 2.309, 2.316, 2.324, 2.334]}}, "uniaxial_stress_along_[1 0 0]": {"strain_%": [-1.0, 0.0, 1.0], "stress_GPa": [-1.47, 0.0, 1.36], "volume_change_per_unit_strain": 0.24, "defect": {"change_in_formation_energy_meV": [0, 0, 3], "mean_distance_from_Be_to_its_8_nearest_Si_Å": [2.314, 2.316, 2.319]}}}, "run_times": ["PBEsol relaxation, in the DFT code (96 atoms): 54 s on 16 vCPUs (Intel Xeon).", "PBEsol relaxation and search for lower states of the perfect supercell, in the DFT code (96 atoms): 55 s on 16 vCPUs (AMD EPYC).", "PBEsol relaxation and search for lower states, in the DFT code (96 atoms): 178 s on 16 vCPUs (AMD EPYC 9755).", "PBEsol relaxations and searches for lower states under strain of the perfect supercell, in the DFT code, 3 runs (96 atoms): 101 to 382 s each on 16 vCPUs (AMD EPYC).", "PBEsol relaxations and searches for lower states under strain, in the DFT code, 3 runs (96 atoms): 483 to 641 s each on 16 vCPUs (AMD EPYC, AMD EPYC 9755).", "r²SCAN relaxation and search for lower states of the perfect supercell, in the DFT code (96 atoms): 144 s on 16 vCPUs (AMD EPYC).", "r²SCAN relaxation and search for lower states, in the DFT code (96 atoms): 781 s on 16 vCPUs (AMD EPYC 9755).", "RPBE relaxation and search for lower states of the perfect supercell, in the DFT code (96 atoms): 84 s on 16 vCPUs (AMD EPYC).", "RPBE relaxation and search for lower states, in the DFT code (96 atoms): 265 s on 16 vCPUs (AMD EPYC 9755)."]}